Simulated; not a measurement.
{"material": "amorphous SiO₂/largely crystalline HfO₂ with an oxide layer of 75% Ca and 25% Zr", "family": "dipole layers between amorphous silica and largely crystalline hafnia", "design": {"dopant": "Ca", "codopant": "Zr", "share": 25}, "added_cations_1e14_per_cm2": {"Ca": 5.44, "Zr": 1.81}, "method": "Learned potentials made this structure. NEP89 quenched the two films, and PET-MAD relaxed them, and then, with every mass set to 25 u, melted the middle of the stack at 5000 K, held it at 3200 K for 4.5 ps, cooled it to 1400 K in 9 ps and then to 100 K, and relaxed it. r²SCAN at 500 eV (PAW, Γ point, dipole correction) then relaxed it for up to 12 steps, towards 0.12 eV/Å. Atoms tagged 0 stayed where the potentials put them, and those tagged 2 moved as one body. The undoped stacks' and crystalline oxides' values were calculated beforehand in the DFT code, with the same PAW files. A threshold shift is the vacuum step of a blank, which is the same stack with a layer of HfO₂, less this stack's.", "check_against_measurements": "This method missed its check: for six elements, differences between mean shifts were 0.32 V off, where 0.25 was allowed and predicting no change gives 0.44. That supports a large change's direction, and not its size. The other quantities are unchecked. No measured shift was compared for Ca. No measured shift was compared for Zr.", "limits": "There is no silicon channel, gate metal or fixed charge, and the layer was put at the interface by hand. The potentials have no explicit long-range electrostatics. PET-MAD's energies favour large dipoles more than r²SCAN's do, so it probably exaggerates differences between layers. The slab's free faces can set its gap. The melt's height is fixed by an assumed volume for each oxide, which the added thickness mostly repeats.", "note": "This is one small glass. Its step scatters from glass to glass by 0.6 to 1.2 V, depending on the layer, so only the mean of many is a prediction. A state's shares are as the DFT code divides it among the atoms, and another division would give other shares.", "zero_of_the_shifts": "The blank only adds HfO₂ to HfO₂, which should shift nothing, yet its vacuum step lies 0.26 ± 0.05 V from that of the stack with no layer, for an unknown cause. So the zero of these shifts is unsure by about that much, and those from the blank were mostly more negative than the measured ones.", "threshold_shift_of_all_cells_V": {"mean": -0.646, "standard_error": 0.07, "cells": 127, "mean_from_the_stack_with_no_layer": -0.382}, "r2SCAN": {"vacuum_step_hafnia_less_silica_eV": -0.868, "slab_gap_eV": 4.222, "highest_filled_state_shares": {"O": 0.94, "Si": 0.0, "Hf": 0.01, "Ca": 0.02, "Zr": 0.02}, "lowest_empty_state_shares": {"O": 0.51, "Si": 0.07, "Hf": 0.01, "Ca": 0.36, "Zr": 0.05}, "threshold_shift_V": -0.993, "largest_force_left_eV_per_angstrom": 0.999, "dopants": {"Ca": {"effective_coordination_number": 4.91, "oxygen_bond_angstrom": 2.371, "share_of_its_oxygens_on_Si": 0.4, "share_of_its_oxygens_on_Hf": 0.64}, "Zr": {"effective_coordination_number": 4.24, "oxygen_bond_angstrom": 2.022, "share_of_its_oxygens_on_Si": 0.56, "share_of_its_oxygens_on_Hf": 0.22}}, "Si_O_Si_bridges": 42, "oxygens_on_one_Si": 12, "O_O_bonds": 0}, "structure_from_the_learned_potentials": {"cell_angstrom": [10.5, 10.5, 29.0], "elements": "O O O O Si O Si O O O O O Si O O Si Si Si O Si Si O O O Si O Si O O Si O O O Si O O O O O Si Si O O Si O O O O O Si Si O O O O O O Si Si O Si O O O Si Si O O Si O O Si O Hf Hf O O O O O O O O O O O O Hf O O Hf Hf O O O Hf Hf O O Hf O Hf Hf O Hf Hf Hf Hf O O Hf O Hf O O O O O O O O O O Hf O O O O Hf Hf Hf Hf O O O O Hf O Hf O O Hf O O Ca O O O O Ca Zr O Ca O O O O Zr Ca O Ca Ca", "tags": "010011110010000101000110111100010010000011101100100010111111000110101101212112222211122112221222111211121121112222121111211121222112122222212111111111111111111111", "positions_angstrom": [[7.958, 3.794, 7.814], [6.139, 8.494, 10.205], [5.118, 6.359, 5.514], [9.864, 5.05, 6.264], [2.953, 9.568, 9.801], [0.866, 2.8, 10.074], [2.953, 6.03, 16.346], [6.332, 0.873, 12.769], [9.252, 0.925, 7.966], [0.346, 1.408, 5.833], [3.67, 5.479, 15.046], [6.62, 9.999, 7.828], [1.799, 3.466, 8.777], [5.679, 4.941, 7.603], [5.818, 0.955, 5.655], [0.287, 7.778, 12.164], [1.825, 1.175, 6.51], [6.542, 6.994, 10.684], [1.164, 7.209, 6.721], [4.845, 2.131, 6.206], [5.746, 4.946, 5.97], [5.58, 5.833, 10.27], [6.546, 3.453, 9.897], [1.703, 10.051, 6.516], [0.92, 1.232, 10.654], [3.717, 8.375, 13.746], [8.212, 6.063, 12.786], [8.06, 5.462, 14.271], [5.318, 7.782, 7.844], [0.31, 5.913, 7.295], [3.46, 8.271, 6.169], [5.86, 3.796, 12.331], [8.858, 8.914, 8.995], [5.643, 9.071, 8.777], [3.115, 8.592, 11.074], [2.117, 8.838, 8.595], [7.311, 4.863, 5.506], [4.976, 3.59, 5.454], [1.847, 2.175, 7.798], [2.095, 8.552, 6.996], [9.324, 7.49, 9.521], [0.506, 9.282, 12.675], [7.688, 0.357, 10.311], [9.296, 1.217, 6.336], [6.947, 7.632, 15.671], [3.157, 3.913, 9.519], [4.357, 10.012, 9.095], [9.771, 6.56, 8.321], [8.048, 6.766, 10.127], [6.4, 3.652, 8.287], [5.002, 7.804, 6.244], [8.697, 2.614, 5.76], [0.034, 7.672, 10.573], [8.28, 0.032, 5.787], [10.25, 0.281, 10.15], [8.798, 0.069, 12.763], [4.064, 6.34, 12.207], [8.915, 0.011, 9.281], [7.664, 0.847, 11.89], [1.849, 4.87, 16.734], [6.719, 10.214, 6.191], [3.318, 1.574, 5.932], [5.481, 2.404, 7.716], [0.61, 1.409, 12.283], [10.367, 0.188, 13.225], [8.514, 4.124, 6.318], [2.293, 0.475, 10.308], [6.064, 8.851, 5.566], [7.184, 3.652, 11.405], [6.902, 6.959, 12.348], [1.253, 4.799, 8.028], [3.156, 7.647, 12.435], [6.192, 2.43, 21.722], [8.576, 9.35, 19.406], [7.657, 2.427, 23.115], [7.516, 7.573, 19.546], [10.04, 4.203, 19.916], [0.939, 5.93, 21.725], [0.94, 9.434, 21.722], [0.942, 2.433, 21.732], [8.915, 9.443, 21.524], [3.703, 7.684, 23.481], [7.507, 0.672, 19.642], [10.004, 2.43, 17.961], [9.782, 7.759, 16.113], [6.509, 4.175, 23.544], [3.666, 9.444, 21.526], [0.712, 4.08, 18.216], [8.165, 2.406, 11.757], [3.702, 4.182, 23.492], [5.079, 7.678, 22.016], [7.662, 5.927, 23.114], [7.272, 2.384, 17.831], [1.264, 7.682, 23.534], [8.918, 2.431, 21.533], [5.073, 0.68, 22.014], [6.066, 3.941, 17.862], [10.467, 0.352, 14.786], [7.23, 5.672, 17.558], [10.323, 0.683, 22.017], [4.812, 0.628, 19.808], [3.502, 9.546, 19.333], [0.778, 0.733, 18.365], [6.515, 7.678, 23.54], [3.453, 5.904, 19.474], [6.149, 0.617, 18.004], [7.662, 9.431, 23.111], [3.417, 2.43, 19.391], [10.053, 0.719, 19.94], [2.273, 0.723, 19.752], [2.412, 5.93, 23.111], [6.189, 9.429, 21.726], [2.41, 2.431, 23.119], [8.949, 4.182, 23.488], [5.743, 3.515, 15.788], [1.258, 0.68, 23.543], [1.994, 2.329, 17.76], [10.05, 7.77, 19.682], [4.517, 7.721, 19.805], [7.492, 4.171, 19.561], [8.949, 0.679, 23.489], [9.932, 9.709, 17.837], [4.19, 5.894, 17.538], [8.586, 5.886, 19.402], [6.506, 0.68, 23.54], [1.928, 9.538, 17.905], [3.7, 0.683, 23.488], [1.261, 4.184, 23.546], [10.327, 7.683, 22.012], [8.581, 2.42, 19.445], [0.599, 7.878, 17.74], [10.326, 4.179, 22.02], [2.24, 7.478, 16.343], [8.916, 5.933, 21.528], [8.954, 7.684, 23.481], [3.669, 5.928, 21.528], [2.41, 9.434, 23.109], [3.666, 2.435, 21.534], [5.074, 4.176, 22.019], [4.604, 9.661, 17.648], [6.19, 5.926, 21.729], [8.376, 6.39, 16.031], [2.256, 4.173, 19.528], [4.826, 4.176, 19.712], [8.55, 9.753, 15.835], [7.324, 9.489, 17.807], [9.884, 5.742, 17.765], [8.337, 4.807, 11.744], [2.743, 3.848, 12.351], [0.683, 3.869, 12.212], [5.771, 1.799, 14.592], [3.958, 1.273, 14.917], [5.95, 7.692, 17.847], [1.632, 6.984, 12.537], [6.608, 0.64, 15.902], [4.661, 2.348, 17.833], [1.921, 6.943, 18.975], [4.167, 4.525, 11.244], [5.348, 6.606, 14.16], [9.569, 6.942, 12.841], [3.23, 9.589, 15.603], [3.33, 3.195, 15.903]]}, "structure_after_r2SCAN": {"cell_angstrom": [10.5, 10.5, 29.0], "elements": "O O O O Si O Si O O O O O Si O O Si Si Si O Si Si O O O Si O Si O O Si O O O Si O O O O O Si Si O O Si O O O O O Si Si O O O O O O Si Si O Si O O O Si Si O O Si O O Si O Hf Hf O O O O O O O O O O O O Hf O O Hf Hf O O O Hf Hf O O Hf O Hf Hf O Hf Hf Hf Hf O O Hf O Hf O O O O O O O O O O Hf O O O O Hf Hf Hf Hf O O O O Hf O Hf O O Hf O O Ca O O O O Ca Zr O Ca O O O O Zr Ca O Ca Ca", "tags": "010011110010000101000110111100010010000011101100100010111111000110101101212112222211122112221222111211121121112222121111211121222112122222212111111111111111111111", "positions_angstrom": [[7.958, 3.794, 7.814], [6.121, 8.52, 10.208], [5.118, 6.359, 5.514], [9.864, 5.05, 6.264], [2.946, 9.576, 9.8], [0.946, 2.861, 10.13], [2.042, 6.017, 15.773], [6.33, 0.806, 12.658], [9.252, 0.925, 7.966], [0.346, 1.408, 5.833], [2.716, 5.39, 14.47], [6.62, 9.999, 7.828], [1.799, 3.466, 8.777], [5.679, 4.941, 7.603], [5.818, 0.955, 5.655], [0.16, 7.702, 12.183], [1.825, 1.175, 6.51], [6.496, 7.004, 10.621], [1.164, 7.209, 6.721], [4.845, 2.131, 6.206], [5.746, 4.946, 5.97], [5.564, 5.841, 10.141], [6.485, 3.423, 9.902], [1.703, 10.051, 6.516], [0.98, 1.28, 10.692], [3.453, 8.202, 13.657], [8.069, 6.0, 12.682], [7.737, 5.293, 14.09], [5.318, 7.782, 7.844], [0.31, 5.913, 7.295], [3.46, 8.271, 6.169], [5.895, 3.707, 12.319], [8.858, 8.914, 8.995], [5.643, 9.071, 8.777], [3.024, 8.526, 11.016], [2.117, 8.838, 8.595], [7.311, 4.863, 5.506], [4.976, 3.59, 5.454], [1.847, 2.175, 7.798], [2.095, 8.552, 6.996], [9.274, 7.479, 9.496], [0.402, 9.186, 12.752], [7.82, 0.284, 10.402], [9.296, 1.217, 6.336], [6.256, 7.557, 15.234], [3.221, 3.91, 9.374], [4.357, 10.012, 9.095], [9.771, 6.56, 8.321], [7.975, 6.752, 10.025], [6.4, 3.652, 8.287], [5.002, 7.804, 6.244], [8.697, 2.614, 5.76], [-0.087, 7.686, 10.598], [8.28, 0.032, 5.787], [10.362, 0.305, 10.101], [8.852, 0.182, 13.003], [3.921, 6.186, 12.005], [8.999, 0.001, 9.298], [7.75, 0.829, 11.949], [0.913, 4.852, 16.084], [6.719, 10.214, 6.191], [3.318, 1.574, 5.932], [5.481, 2.404, 7.716], [0.654, 1.381, 12.298], [10.48, 0.19, 13.295], [8.514, 4.124, 6.318], [2.35, 0.506, 10.328], [6.064, 8.851, 5.566], [7.221, 3.585, 11.38], [6.79, 6.922, 12.258], [1.253, 4.799, 8.028], [3.031, 7.498, 12.308], [5.364, 2.532, 21.21], [7.793, 9.452, 18.874], [6.828, 2.529, 22.602], [6.698, 7.687, 19.065], [9.213, 4.306, 19.417], [0.11, 6.032, 21.213], [0.111, 9.536, 21.209], [0.113, 2.535, 21.219], [8.086, 9.545, 21.012], [2.874, 7.786, 22.968], [6.733, 0.765, 19.108], [9.248, 2.558, 17.456], [9.008, 7.843, 15.63], [5.681, 4.277, 23.032], [2.838, 9.546, 21.013], [-0.035, 4.205, 17.757], [8.216, 2.38, 11.737], [2.873, 4.284, 22.979], [4.25, 7.78, 21.503], [6.833, 6.029, 22.601], [6.5, 2.536, 17.367], [0.436, 7.784, 23.021], [8.089, 2.533, 21.02], [4.244, 0.782, 21.502], [5.276, 4.058, 17.472], [10.942, 0.378, 14.768], [6.368, 5.776, 17.166], [9.495, 0.785, 21.504], [4.03, 0.766, 19.32], [2.732, 9.69, 18.849], [-0.022, 0.794, 17.785], [5.686, 7.78, 23.028], [2.604, 5.936, 18.941], [5.391, 0.744, 17.493], [6.833, 9.534, 22.598], [2.616, 2.483, 18.877], [9.276, 0.812, 19.396], [1.467, 0.819, 19.216], [1.583, 6.032, 22.598], [5.36, 9.531, 21.213], [1.581, 2.533, 22.607], [8.12, 4.284, 22.975], [5.028, 3.773, 15.288], [0.429, 0.782, 23.031], [1.234, 2.412, 17.257], [9.26, 7.871, 19.181], [3.577, 7.79, 19.229], [6.661, 4.253, 19.145], [8.12, 0.781, 22.977], [9.106, 9.806, 17.28], [3.295, 5.887, 16.957], [7.731, 5.974, 18.955], [5.678, 0.782, 23.027], [1.119, 9.465, 17.594], [2.871, 0.785, 22.975], [0.432, 4.286, 23.033], [9.498, 7.785, 21.5], [7.826, 2.525, 18.931], [-0.196, 7.912, 17.231], [9.497, 4.281, 21.507], [1.385, 7.495, 15.794], [8.088, 6.035, 21.016], [8.125, 7.786, 22.969], [2.84, 6.03, 21.016], [1.582, 9.537, 22.597], [2.838, 2.537, 21.021], [4.245, 4.278, 21.507], [3.801, 9.83, 17.142], [5.362, 6.028, 21.216], [7.731, 6.374, 15.728], [1.469, 4.17, 19.093], [4.008, 4.304, 19.208], [7.451, 9.601, 15.272], [6.471, 9.546, 17.303], [9.003, 5.805, 17.298], [8.279, 4.806, 11.598], [3.067, 3.524, 12.22], [1.107, 4.267, 12.35], [5.241, 2.028, 14.092], [3.484, 1.366, 14.348], [5.114, 7.779, 17.332], [1.491, 6.799, 12.364], [5.978, 0.863, 15.48], [3.902, 2.45, 17.318], [0.892, 6.537, 18.283], [4.291, 4.43, 11.019], [4.88, 5.928, 14.116], [9.447, 6.843, 12.844], [2.51, 9.689, 15.098], [2.608, 3.126, 15.445]]}, "run_times": ["melt and quench of 2 cells with the learned potential PET-MAD, 64 runs (162 atoms): 1,955 to 5,903 s each on 4 vCPUs (AMD EPYC, Intel Xeon).", "r²SCAN relaxation, 127 runs (162 atoms): 81 to 926 s each on 16 vCPUs (AMD EPYC, Intel Xeon).", "HSE06 single point, 4 runs (162 atoms): 489 to 983 s each on 16 vCPUs (AMD EPYC, Intel Xeon)."]}